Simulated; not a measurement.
{"formula": "ScRh4Sn6", "space_group": "I-42m", "property": "plasma frequency and Fermi velocity", "method": {"name": "r²SCAN", "program": "The DFT code and BoltzTraP2 26.3.1", "known_error": "In our tests on 28 metals, its plasma frequencies missed the measured ones by 13% in the median and were mostly too high, most of all in the magnets Fe and FeSn, at 1.7 and 2.6 times the measured."}, "notes": ["BoltzTraP2 interpolated the bands from 244 irreducible k-points. The sums over the Fermi surface are at 300 K, without spin–orbit coupling. The plasma frequency is Drude's, unscreened. All electrons are taken to have one mean free path λ, which isn't calculated. Correlations that make electrons heavier are left out."], "values": {"plasma_frequency_eV": 2.92, "rms_fermi_velocity_1e5_m_per_s": 3.77, "resistivity_times_mean_free_path_1e-16_ohm_m2": 23.7, "lowest_plasma_frequency_eV": 2.88, "highest_plasma_frequency_eV": 2.98, "resistivity_times_mean_free_path_along_best_axis_1e-16_ohm_m2": 22.7, "resistivity_times_mean_free_path_along_worst_axis_1e-16_ohm_m2": 24.2}, "structure": {"cell": {"a": 6.887, "c": 9.63}, "sites": [["Sc", "2a", 0, 0, 0], ["Rh", "8i", 0.1882, 0.1882, 0.4267], ["Sn", "4c", 0, 0.5, 0], ["Sn", "8i", 0.1582, 0.1582, 0.7091]], "relaxed_in": "r²SCAN", "starting_structure": "a calculated one from the Alexandria database"}, "ground_state": {"method": "r²SCAN", "program": "dft", "energy_above_hull_meV_per_atom": 50, "magnetic_order": "none"}, "notes_on_the_results": {"notes": ["The plasma frequency is 2.88 eV in the ab plane and 2.98 along c, with a root mean square of 2.92. On their own k-mesh, these sums have 0.48 states per eV and atom at the Fermi level.", "The resistivity times λ is 24.2 × 10⁻¹⁶ Ω m² in the ab plane and 22.7 along c, with a harmonic mean of 23.7."]}, "run_times": {"this_property": ["r²SCAN single point with band energies (11 atoms, 192 k-points, bands at 40 k-points): 35 s on 4 vCPUs (AMD EPYC).", "r²SCAN single point with band energies, 4 runs (11 atoms, 192 k-points): from 16 s (bands at 102 k-points) to 39 s (bands at 320 k-points) on 16 vCPUs (AMD EPYC), summing to 1.9 min.", "BoltzTraP2, band interpolation and Boltzmann transport, 3 runs (11 atoms, 4 bands): from 3 s (40 irreducible k-points) to 4 s (244 irreducible k-points) on 4 vCPUs (AMD EPYC), summing to 11 s.", "Together these used 34 vCPU-minutes."]}}